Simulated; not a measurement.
{"film": "Rh", "face": "Rh(111)", "precursor": "RhCl3", "co_reactants": ["HCHO"], "about": "A calculated cycle of thermal atomic layer deposition (ALD), in growth on one face of the film itself, so it says nothing of nucleation on another material. Its values are calculated, and use a measurement only where they say so. The precursor and the process may never have been tried, and volatility wasn't calculated. * marks an adsorbed species, (g) a gas and (s) a solid. Formulas show which atoms are joined, and no multiple bonds.", "caveat": "In rev-vdW-DF2's tests of this slab with Cl, CO and an adatom, a finer k-mesh than the energies' moved an energy of adsorption by up to 0.01 eV (0.6%), a wider cell (where the site was the same) by 0.04 eV (2.1%), and more held layers by 0.06 eV (3.0%), where the percentages are of those energies' mean size. The clean slab has no moment in rev-vdW-DF2, but r²SCAN+rVV10 has a magnetic state that is 3 meV an atom lower, which isn't used.", "series": ["Thermal ALD on Rh(111) with HCHO, in which the metal's precursor changes", "Thermal ALD on Rh(111) from RhCl3, in which the co-reactant changes", "Thermal ALD from RhCl3 and HCHO, in which the film or its face changes"], "conditions": "RhCl3 at 10 Pa for 2 s, then HCHO at 100 Pa for 10 s, each followed by 5 s in vacuum. Single RhCl3 units are in equilibrium with larger molecules, which are taken to land as such units with no barrier.", "method": {"slab": "The slab was cut from the crystal at rev-vdW-DF2's lattice (a = 3.811 Å), and is 6.6 Å thick, with its lowest 50% of atoms held.", "dft": "Plane-wave PAW DFT in our DFT code. Each adsorbed fragment and each step was calculated alone on a slab about 11 to 14 Å wide. Learned potentials proposed poses and paths, and rev-vdW-DF2 gave the structures and the adsorbates' harmonic vibrations. r²SCAN+rVV10, optB88-vdW and RPBE are single points on those. optB88-vdW is close kin to rev-vdW-DF2, so their agreement shows little. RPBE has no dispersion, and can leave a molecule unbound on those structures, which acts as a false barrier to its landing, so its kinetics means little for bulky precursors.", "network": "The steps were listed by rule: the loss of each ligand, the scissions of small fragments, chosen transfers of H and of ligands, and the ways to volatile products. A step outside that list may be faster. A metal complex or silane that any of our cycles doses is taken only in the pose in which it lands, even where a step makes it on the face. Some have a form that is lower by 0.2 to about 2 eV, so such a step can be far too slow. No step here joins C* to C2*, which can matter. ", "rates": "Harmonic transition-state theory, on the adsorbates' own modes less a saddle's lowest, with those under 50 cm⁻¹ raised to that, and ideal gases with their full entropy. There's no tunnelling, and equivalent paths count once. Diffusion and a molecule's landing in its adsorbed state are assumed to have no barrier. An atom joins or leaves a solid, with no barrier, as a bare adatom. On a flat face a lone one usually lies well above the solid, so the last ligand may leave more easily at a real step or island. A metal atom can also do so with one of the face's O, as at a kink, and in a further run with one halogen. Either can give etching, which may or may not be real. Where DFT's layers of a compound film's own elements, or of Al or Zn, gather into islands, atoms also pass straight between those and the solids, which can speed etching as well as growth, though a step's values are a lone adatom's. Other atoms first have to leave theirs.", "simulation": "Our own mean-field rate equations, with 15 sites a nm² and nothing fitted to measurements, ran from the clean face for up to 100 cycles. Residues can go on building up for thousands, so even a growth that isn't marked as still changing may later fall, or stop. By-products never return, one with a metal, Si or B but no C or H leaves no faster than its vapour pressure in that functional allows (where it isn't also a reactant, and the calculated solids and 100 Pa of O2 can make it up; RPBE's is often many powers of ten above the others', and can give false etching), and the face keeps its structure. In a cycle, residues stay on top and block the face, and a solid that their chemical potentials favour is only noted. The precursor was also run by itself, on the steps that all its cycles on this face share, and once more with its metal's carbides, nitrides, oxides and phosphides free to grow and one atomic layer of the film within reach. Any carbon of its own can also become graphite, with no barrier, in a third such run, and in no other. In those three its own O, and its N except on a nitride, are crowded as its other fragments are. No other solid has a surface of its own, so the model can miss the growth of an oxide that ends a real window. The cycles ended sooner only where they repeated exactly, or were very slow to integrate. Any others are marked as still changing if their deposit varied by over 5% plus 0.005 atoms a nm² in the last 30, unless they swing. A swing's mean can depend on the time steps. Bare foreign adatoms that are under 1e-20 a site name no solid, unless the face also holds islands of them, or bare carbon chains.", "crowding": "A fragment's binding weakens as in DFT's layers of it, or of one with the same two or more atoms other than H, and steeply beyond the densest, which a small cell can make too sharp for a large ligand. Any other, and NH3, is raised by the layer's spreading pressure times its van der Waals footprint, and if it's volatile by at most its binding. Any attraction in DFT's layers is left out, unless single atoms gather into islands. A gas with a calculated vapour pressure counts as volatile above 1e-4 Pa, a sharp switch that can itself start or stop the growth. Only this cycle's own layers lend their curves, so another cycle on this face may crowd the same fragment differently. A molecule that may lie on top of the layer takes almost no room, so one that evaporates slowly can pile up past a layer. A metal complex's saddle is raised as its reactants are, and any other by the mean of its two sides. There are no hydrogen bonds between unlike species, so NH3 and H2O are hindered too much. In 5678 of our rev-vdW-DF2 calculations of a fragment or a saddle in a layer of another, made after this rule was chosen, the mean rise was 0.52 eV, and 0.80 eV by this rule, whose mean error was 0.50 eV (77% of the rises' mean size). 40% of those layers were of O, CO, Cl or F, and 75% on pure metals. A full layer can jam, since a step's products need their whole size in it, which can give a false lack of growth. Growth can be very sensitive to those sizes: making one residue 7% smaller cut one cycle's a hundredfold, and giving fragments that differ only in H their own sizes, in place of one, moved some onsets by over 200 K, in several functionals alike. The model also assumes that H crowds only H, that bare metal atoms crowd only each other, that a co-reactant's own O, N, halogen, Si, B, Al or Zn species crowd only each other (but for O beside a halide or oxide precursor), and that all the rest crowd each other. In DFT's layers those groups do crowd each other. The assumption stands in for a real layer's defects and for reactions on top of it, so the groups' amounts can add up to more than a real face holds. One further run has a single group."}, "checks_against_measurements": ["This model missed our pass mark against published processes (70% of each outcome right, and temperatures within 50 K, better than guessing their median and 75% in order). So did an earlier version, whose cases guided its changes. It ran at its own doses, on flat faces, and is fitted to no case, but wasn't built blind to any. Growth counted, self-limited or not, at any temperature that the paper tried, unless one foreign solid stayed favoured. The figures are rev-vdW-DF2's. Its new cases are too few for a pass. Of 6 processes that grew the metal, it grew it in 3, but all of those are just old cases with one more dose. In 6 that grew an oxide or a nitride, it grew no metal, but nothing else either. For 7 precursors, its temperatures of decomposition were a mean 219 K from the published ones (42% of the absolute temperature; +162 K with its sign), or 120 K (23%; +40 K) if their carbon can become graphite, against 85 K for guessing their median. Many of the published ones are only upper bounds, and one is disputed. On the old cases, which are no test of the changes, it grew the metal in 19 of the 24 that did (RPBE in 4, and rev-vdW-DF2 in 2 if every adsorbate crowds every other), and wrongly in 3 of the 11 that didn't. It was off by 78 K (16%; +58 K) in 18 lowest reported temperatures of growth, against 47 K for guessing, and by 267 K (50%; +255 K) in 8 of decomposition, or 126 K (24%; +37 K) with graphite, against 86 K. Temperatures outside 50 to 650 °C count as those ends, and without graphite 9 of the 15 precursors didn't decompose below 650 °C. Most of the processes that grew the metal burn the ligands of Ru, Rh or Ir, and none confirms the model's growth from a chloride, or of a silicide or an aluminide.", "Against the tabulated enthalpies of 26 whole reactions of 12 precursors (halides, carbonyls and RuO₄), for each molecule of precursor, the mean absolute error was 1.57 eV (47% of the mean size) in rev-vdW-DF2, 1.59 (47%) in r²SCAN+rVV10, 1.94 (57%) in optB88-vdW and 1.76 (52%) in RPBE. Every one was too far uphill in every method, so the methods' spread doesn't show this error. VASP repeated three of them in all but RPBE, and was a further 0.05 to 0.36 eV uphill (2% to 13% of the error). In rev-vdW-DF2, 93 differences between them of over 0.3 eV (5.1 on average) were 15% off, and 95% had the right sign. So rev-vdW-DF2 missed our pass mark (0.5 eV and 15%). For 3 that burn two precursors' ligands, the mean absolute error was 5.53 eV (8.9% of the mean size) in rev-vdW-DF2, 4.46 (7.1%) in r²SCAN+rVV10, 5.67 (9.1%) in optB88-vdW and 4.88 (7.8%) in RPBE. So rev-vdW-DF2 missed our pass mark (the same).", "Against 15 barriers of small molecules on Ru, Rh, Ir and NiAl, derived from measurements (three are those of functionals that match molecular beams, one of them RPBE), the mean absolute error was 0.41 eV (46% of the mean size) in rev-vdW-DF2, 0.50 (55%) in r²SCAN+rVV10, 0.35 (39%) in optB88-vdW and 0.16 (18%) in RPBE. On average rev-vdW-DF2 put the 7 from the gas 0.56 eV (77%) too low, the 5 splittings on the surface 0.29 eV (31%) too low and the 3 recombinations 0.28 eV (22%) too high. In rev-vdW-DF2, 29 differences between them of over 0.2 eV (0.87 on average) were 58% off, and 86% had the right sign. So rev-vdW-DF2 missed our pass mark (0.2 eV and 25%, with differences under 50% off and 85% right in sign). RPBE met it. Trends between faces are barely tested. No measured case had a halogen, a precursor or a large ligand, or was on Mo or a silicide.", "Against 9 binding energies of H, O and small molecules on Ru, Rh and Ir, derived from measurements, the mean absolute error was 0.33 eV (29% of the mean size) in rev-vdW-DF2, 0.49 (43%) in r²SCAN+rVV10, 0.33 (29%) in optB88-vdW and 0.29 (25%) in RPBE. In rev-vdW-DF2, all of them were too strong. RPBE's error is mostly that of NH₃ and two alkanes, which it binds too weakly or not at all. In rev-vdW-DF2, 7 differences between them of over 0.2 eV (0.61 on average) were 25% off, and 100% had the right sign. So rev-vdW-DF2 missed our pass mark (0.2 eV and 25%, with differences under 50% off and 85% right in sign). Trends between faces are barely tested. No measured case had a halogen, a precursor or a large ligand, or was on Mo or a compound."], "this_network": {"fragments": 40, "steps": {"with a saddle": 58, "with no saddle on their lowest proposed path": 2, "with an estimated top": 4, "dropped, since a fragment of theirs falls apart by itself": 1}, "layers": 11}, "how_steps_are_given": "Each functional's list is the reaction energy and the barrier (electronic, in eV), and log10 of the rate constant per second at 200, 300 and 400 °C. All are for the bare face, and count from reactants that lie apart, so crowding changes them. A rate is the constant times each reactant's coverage, and a landing's is for one site at its dose's pressure. The bonds and the prefactor are rev-vdW-DF2's, and the prefactor goes with the electronic barrier at 300 °C. The lists of fastest steps rank only scissions, chosen transfers and desorption, and not additions or most other reverse steps, which may be faster.", "cycle": {"simulation": "rev-vdW-DF2's at 225 °C", "outcome": "self-limited growth", "its last cycle's balance for each Rh atom, to two figures, without traces but with side reactions, which an endless supply of gas can make huge": "0.52 [RhCl3]2(g) + 13000 HCHO(g) → Rh(s) + 0.045 Cl2(g) + 13000 CO(g) + 13000 H2(g) + 2.9 HCl(g)", "route": "One closed route along that cycle's net flows, for one unit of Rh. Others run beside it, so its net reaction needn't be the balance.", "net": {"reaction": "1/2 [RhCl3]2(g) + 3/2 HCHO(g) → Rh(s) + 3/2 CO(g) + 3 HCl(g)", "electronic energy, and free energy at 200, 300 and 400 °C with each gas at 1 bar, in eV": {"rev-vdW-DF2": [-1.08, -2.84, -3.15, -3.46], "r²SCAN+rVV10": [-0.94, -2.7, -3.01, -3.32], "optB88-vdW": [-0.94, -2.7, -3.02, -3.33], "RPBE": [-1.07, -2.83, -3.14, -3.46]}, "agreement": "The functionals agree on the sign at 300 °C, where they differ by up to 0.14 eV, or 5% of its mean size.", "by_other_methods": {"about": "Enthalpy at 298 K, partly from measurement. The gases and the solid's free atoms are in each method, in Gaussians, with rev-vdW-DF2's vibrations. The atoms condense by their elements' measured enthalpies of sublimation (CRC Handbook, 2000), and a compound forms from its elements in rev-vdW-DF2. It has no spin–orbit coupling, whose lowering of a heavy atom would put deposition further downhill. No rate or simulation uses it. Against the tabulated enthalpies of 12 reductions of gaseous halides and oxides by H₂, the mean absolute error was 0.46 eV (20% of the mean size) in ωB97M-V, 0.55 (23%) in ωB97M(2) and 0.35 (15%) in CCSD(T). So ωB97M-V missed our pass mark (0.5 eV and 15%). On the 26 reactions by which the slabs' methods were checked, the mean absolute error was 0.72 eV (21% of the mean size) in ωB97M-V, 0.85 (25%) in ωB97M(2) and 0.32 (9.4%) in CCSD(T). On the 3 that burn ligands, the mean absolute error was 1.68 eV (2.7% of the mean size) in ωB97M-V, 1.68 (2.7%) in ωB97M(2) and 0.32 (2.1%) in CCSD(T) (on the 1 that gave a value). No scored case had Rh or Ir.", "enthalpy_at_25_°C_eV": {"CCSD(T)": -2.53, "ωB97M-V": -2.56, "ωB97M(2)": -2.28}}}, "doses": [{"dose": "RhCl3", "sum": "1/2 [RhCl3]2(g) → RhCl3*", "steps": [{"step": "[RhCl3]2(g) → 2 RhCl3*", "times": "1/2", "rev-vdW-DF2": [-7.93, 0.0, 3.6, 3.5, 3.3], "r²SCAN+rVV10": [-8.68, 0.0, 3.6, 3.5, 3.4], "optB88-vdW": [-7.87, 0.0, 3.6, 3.5, 3.3], "RPBE": [-4.94, 0.0, 2.7, 0.6, -0.9]}]}, {"dose": "HCHO", "sum": "RhCl3* + 3/2 HCHO(g) → Rh(s) + 3/2 CO(g) + 3 HCl(g)", "steps": [{"step": "RhCl3* → RhCl2* + Cl*, with no saddle by assumption", "note": "Many starts of RhCl3* fell apart as they relaxed on the learned potential PET-MAD, so the simulation lets it split and rejoin with no saddle, beside any path that has one. DFT didn't test that.", "reaction_energy_eV": {"rev-vdW-DF2": -0.32, "r²SCAN+rVV10": -0.42, "optB88-vdW": -0.25, "RPBE": -0.26}}, {"step": "RhCl2* → RhCl* + Cl*", "rev-vdW-DF2": [0.17, 0.32, 9.2, 9.8, 10.2], "r²SCAN+rVV10": [0.16, 0.32, 9.2, 9.8, 10.2], "optB88-vdW": [0.18, 0.31, 9.3, 9.9, 10.3], "RPBE": [0.17, 0.29, 9.5, 10.1, 10.5], "bonds_at_the_saddle": "Rh–Cl 3.07 Å", "log10_prefactor": 12.6}, {"step": "HCHO(g) → HCHO*", "times": "3/2", "rev-vdW-DF2": [-1.13, 0.0, 5.2, 5.1, 5.1], "r²SCAN+rVV10": [-1.4, 0.0, 5.2, 5.1, 5.1], "optB88-vdW": [-1.11, 0.0, 5.2, 5.1, 5.1], "RPBE": [-0.34, 0.0, 3.7, 3.3, 3.1]}, {"step": "HCHO* → HCO* + H*", "times": "3/2", "rev-vdW-DF2": [-0.52, 0.13, 13.0, 13.0, 13.1], "r²SCAN+rVV10": [-0.57, 0.11, 13.0, 13.1, 13.1], "optB88-vdW": [-0.43, 0.22, 12.1, 12.3, 12.5], "RPBE": [-0.49, 0.14, 13.0, 13.0, 13.1], "bonds_at_the_saddle": "C–H 1.40 Å", "log10_prefactor": 14.2}, {"step": "RhCl* → Rh* + Cl*", "rev-vdW-DF2": [-0.02, 0.23, 10.1, 10.5, 10.8], "r²SCAN+rVV10": [-0.03, 0.24, 10.0, 10.4, 10.8], "optB88-vdW": [0.03, 0.26, 9.7, 10.2, 10.6], "RPBE": [0.07, 0.32, 9.2, 9.7, 10.2], "bonds_at_the_saddle": "Rh–Cl 2.86 Å", "log10_prefactor": 12.5}, {"step": "HCO* → CO* + H*", "times": "3/2", "rev-vdW-DF2": [-1.08, 0.34, 10.3, 10.8, 11.2], "r²SCAN+rVV10": [-1.15, 0.31, 10.7, 11.2, 11.5], "optB88-vdW": [-1.01, 0.39, 9.8, 10.4, 10.9], "RPBE": [-1.15, 0.35, 10.2, 10.8, 11.2], "bonds_at_the_saddle": "C–H 1.19 Å", "log10_prefactor": 13.9}, {"step": "CO* → CO(g)", "times": "3/2", "rev-vdW-DF2": [2.1, 2.1, -5.7, -1.9, 0.7], "r²SCAN+rVV10": [2.3, 2.3, -7.8, -3.7, -0.8], "optB88-vdW": [2.0, 2.0, -4.6, -1.0, 1.5], "RPBE": [1.58, 1.58, -0.2, 2.7, 4.6], "log10_prefactor": 16.6}, {"step": "Cl* + H* → HCl*", "times": "3", "note": "Its lowest proposed path had no saddle. Any further barrier is the height of a pose on that path over the lowest one.", "rev-vdW-DF2": [1.52, 1.52, -1.4, 1.6, 3.7], "r²SCAN+rVV10": [1.73, 1.73, -3.7, -0.3, 2.1], "optB88-vdW": [1.43, 1.44, -0.5, 2.4, 4.4], "RPBE": [1.29, 1.29, 1.1, 3.7, 5.5], "log10_prefactor": 15.0}, {"step": "HCl* → HCl(g)", "times": "3", "rev-vdW-DF2": [0.33, 0.33, 10.6, 11.1, 11.4], "r²SCAN+rVV10": [0.44, 0.44, 9.4, 10.0, 10.5], "optB88-vdW": [0.34, 0.34, 10.5, 10.9, 11.3], "RPBE": [-0.16, 0.0, 13.0, 13.1, 13.1], "log10_prefactor": 13.9}, {"step": "Rh* → Rh(s)", "reaction_energy_eV": {"rev-vdW-DF2": -1.55, "r²SCAN+rVV10": -1.62, "optB88-vdW": -1.47, "RPBE": -1.36}}]}]}, "competing_reactions": {"fastest_steps_of_each_reactant_and_ligand": {"RhCl3*": [{"step": "RhCl3* → RhCl2* + Cl*, with no saddle by assumption", "values": "as above"}, {"step": "RhCl3* → RhCl2* + Cl*", "rev-vdW-DF2": [-0.32, 0.36, 7.6, 8.3, 8.8], "r²SCAN+rVV10": [-0.42, 0.28, 8.5, 9.1, 9.4], "optB88-vdW": [-0.25, 0.37, 7.6, 8.2, 8.7], "RPBE": [-0.26, 0.42, 7.0, 7.8, 8.4], "bonds_at_the_saddle": "Rh–Cl 2.40 Å", "log10_prefactor": 11.5}, {"step": "RhCl3* + H* → RhCl2* + HCl*", "note": "Its top isn't a converged saddle, but is held where a learned potential's was.", "rev-vdW-DF2": [1.2, 1.29, -0.1, 2.4, 4.1], "r²SCAN+rVV10": [1.31, 1.43, -1.6, 1.1, 3.1], "optB88-vdW": [1.18, 1.23, 0.6, 2.9, 4.6], "RPBE": [1.02, 1.02, 3.2, 5.1, 6.5], "log10_prefactor": 13.7}, {"step": "RhCl3* → RhCl3(g)", "rev-vdW-DF2": [4.92, 4.92, -34.0, -25.0, -18.8], "r²SCAN+rVV10": [5.32, 5.32, -38.2, -28.5, -21.7], "optB88-vdW": [4.88, 4.88, -33.6, -24.7, -18.5], "RPBE": [3.1, 3.1, -14.5, -9.0, -5.1], "log10_prefactor": 18.2}], "HCHO*": [{"step": "HCHO* → HCO* + H*", "values": "as above"}, {"step": "HCHO* → HCHO(g)", "rev-vdW-DF2": [1.13, 1.13, 6.0, 7.9, 9.3], "r²SCAN+rVV10": [1.4, 1.4, 3.2, 5.6, 7.3], "optB88-vdW": [1.11, 1.11, 6.2, 8.1, 9.4], "RPBE": [0.34, 0.34, 13.0, 13.1, 13.1], "log10_prefactor": 17.9}, {"step": "HCHO* → CH2* + O*", "rev-vdW-DF2": [-0.33, 1.1, 2.1, 4.1, 5.5], "r²SCAN+rVV10": [-0.43, 1.14, 1.7, 3.7, 5.2], "optB88-vdW": [-0.24, 1.08, 2.3, 4.2, 5.6], "RPBE": [-0.23, 1.13, 1.8, 3.9, 5.3], "bonds_at_the_saddle": "C–O 2.04 Å", "log10_prefactor": 13.8}]}, "the_precursor_alone": {"about": "One dose and purge of the precursor on the clean face at 400 °C, in rev-vdW-DF2's simulation.", "gases_given_off_less_taken_up_per_nm2": {"Cl2(g)": 120, "[RhCl3]2(g)": -34, "RhCl3(g)": -18, "Cl(g)": 0.0066}, "left_on_each_nm2": {"Cl*": 7.1}, "doubt": "For its gases to leave at 400 °C, the model's crowding has to weaken their binding: Cl2's by at least 2.1 eV. On a real face they may stay, or react in another way.", "one_of_its_routes": "[RhCl3]2(g) → 2 Rh(s) + 3 Cl2(g)", "steps": [{"step": "[RhCl3]2(g) → 2 RhCl3*", "values": "as above"}, {"step": "RhCl3* → RhCl2* + Cl*, with no saddle by assumption", "times": "2", "values": "as above"}, {"step": "RhCl2* → RhCl* + Cl*", "times": "2", "values": "as above"}, {"step": "RhCl* → Rh* + Cl*", "times": "2", "values": "as above"}, {"step": "2 Cl* → Cl2(g)", "times": "3", "note": "No minimum was found for Cl2*, whose pieces stand for it.", "rev-vdW-DF2": [4.38, 4.38, -30.0, -22.0, -16.4], "r²SCAN+rVV10": [5.01, 5.01, -36.7, -27.6, -21.2], "optB88-vdW": [4.31, 4.31, -29.2, -21.4, -15.9], "RPBE": [3.31, 3.31, -18.7, -12.7, -8.5], "log10_prefactor": 16.4}, {"step": "Rh* → Rh(s)", "times": "2", "values": "as above"}]}, "by_thermodynamics": {"about": "Each reactant's most favourable overall reaction by itself or with the film, whatever its rate, among the calculated solids and this network's gases, by rev-vdW-DF2's free energy at 300 °C.", "RhCl3": "none", "HCHO": {"reaction": "HCHO(g) → 1/2 CO2(g) + 1/2 CH4(g)", "electronic energy, and free energy at 200, 300 and 400 °C with each gas at 1 bar, in eV": {"rev-vdW-DF2": [-1.35, -1.21, -1.19, -1.17], "r²SCAN+rVV10": [-1.45, -1.31, -1.29, -1.28], "optB88-vdW": [-1.33, -1.19, -1.17, -1.15], "RPBE": [-1.36, -1.22, -1.21, -1.19]}, "agreement": "The functionals agree on the sign at 300 °C, where they differ by up to 0.12 eV, or 10% of its mean size."}}, "decomposition_in_the_gas": {"method": "Single points in Gaussian bases in our DFT code, on PBE0-D3(BJ) structures, for the single steps that a search with the learned potential OrbMol-v2 found likeliest. Saddles have transition-state theory's rates, and bonds that break without one a ceiling, from rejoining at every collision. The rates are for 10 Pa of the vapour in 100 Pa of N2, and are forward ones alone, so less is lost where the products rejoin. Surfaces, chains and routes of several steps aren't counted, and can be far faster. Against 5 measured rates of silanes' and aluminium alkyls' eliminations at high pressure, the rates were off by a mean factor of 18.1 in ωB97M-V, 19.8 in PBE0-D3(BJ) and 86.0 in r²SCAN-D4. As free-energy barriers, in ωB97M-V, 8 differences between them of over 0.2 eV (0.68 on average) were 29% off, and 100% had the right sign. So ωB97M-V missed our pass mark (tenfold, with differences under 50% off and 85% right in sign). No transition metal's rate was checked, nor the slowing at low pressure. These rates aren't in the simulation.", "RhCl3": {"fastest_at_400_°C": "RhCl3 → RhCl2 + Cl", "doubts": ["These are the rates of the route through single RhCl3 alone, and neither the vapour's rate nor a ceiling on it: at 300 °C it's mostly oligomers, which may decompose far faster by themselves.", "Some of these results are doubtful; see the notes after them."], "log10 of the calculated channels' forward rate per second at 200, 300 and 400 °C": {"ωB97M-V": [-12.2, -7.0, -3.5], "PBE0-D3(BJ)": [-12.3, -7.2, -3.6], "r²SCAN-D4": [-15.4, -9.7, -5.8], "ωB97M(2)": [-15.4, -9.7, -5.7], "CCSD(T)": [-13.5, -8.1, -4.4]}, "notes_on_the_results": {"doubts": ["The splitting of Rh2Cl6 isn't counted as decomposition. In ωB97M-V, under 0.1% of the formula units in 10 Pa are single RhCl3 at 100 °C, and 17.1% at 400 °C. The total lacks their reactions with each other, and the oligomers' own channels.", "The fastest channel, RhCl3 → RhCl2 + Cl, needs a change of spin, so its real rate may be lower by many powers of ten."]}}, "HCHO": {"fastest_at_400_°C": "HCHO → CO + H2", "log10 of the calculated channels' forward rate per second at 200, 300 and 400 °C": {"ωB97M-V": [-27.2, -20.6, -16.0], "PBE0-D3(BJ)": [-26.6, -20.1, -15.5], "r²SCAN-D4": [-25.1, -18.9, -14.5], "ωB97M(2)": [-28.1, -21.3, -16.5], "CCSD(T)": [-27.1, -20.5, -15.9]}}}}, "simulated_growth": {"about": "Simulated every 25 °C. Growth is the metal's atoms a nm² in the last cycle, and counts from 0.15. It's unlimited, as in chemical vapour deposition, if it's over 30 or if a dose of the precursor by itself still deposits over a quarter as much after 200 to 1,900 s of it, on the shared steps, which lack any traps or routes that this cycle's add. That deposit may then still be changing, by tenfold or more. What one reactant deposits otherwise is named at about that share, and etching is a net loss of the metal. Such rates assume an endless supply of gas. Self-limited growth needn't be saturated, since the cycle may clear the residues that stop a reactant by itself. A window is where growth is self-limited, the metal's share of the deposit is within 9 at.% of the film's, the precursor doesn't go on depositing with its residues, and no foreign solid is named. One is named only if it's favoured at the end of every dose (in unlimited growth, of the precursor's), among the elements and the incomplete set of compounds, nearly all binary, that were calculated. The face also has to hold over one atom a nm² of each of its foreign elements, even if only in whole ligands, so a solid may be favoured within a window too. Of several, the one that gains most for each of its atoms is named, though another may be more stable. All four functionals put every checked deposition from a halide, a carbonyl or RuO4 too far uphill, by about half of its enthalpy's mean size, so a lack of growth, or etching, may be false even where they agree.", "doubt": "In rev-vdW-DF2, if it is as volatile as RhI3, RhCl3's dose is over 10,000 times its vapour pressure at 50 to 575 °C, so it would probably just condense there. The model doesn't let it, so any growth there may be false.", "rev-vdW-DF2": {"outcomes": {"50 to 150 °C": "no growth of Rh", "175 to 275 °C": "self-limited growth", "300 to 575 °C": "unlimited growth", "600 to 650 °C": "unlimited growth, with solid C favoured"}, "°C": [100, 150, 200, 250, 300, 350, 400], "Rh in a cycle": [0, 0.041, 3.3, 3.3, 4.6, 13, 85], "Rh from the precursor alone": [0, 0, 0.014, 0.25, 1.9, 11, 83], "at_150_°C_where_the_cycles_give_no_growth": {"left_on_each_nm2": {"RhCl3*": 3.3}, "most_limiting_step": "Cl* + H* → HCl*, in the dose and purge of HCHO. Its barrier on the bare face is 1.52 eV. Made ten times faster both ways, it raises the growth a few cycles later from 0.041 to 0.19, the most of 12 tried that pile up no residue. Over the last 20 of 200 more cycles the mean growth is 0.19 with that haste, and 0.041 without."}}, "r²SCAN+rVV10": {"outcomes": {"50 to 175 °C": "no growth of Rh", "200 to 325 °C": "self-limited growth", "350 to 650 °C": "unlimited growth"}, "°C": [100, 150, 200, 250, 300, 350, 400], "Rh in a cycle": [0, 0.0059, 1.9, 3.3, 3.4, 4.1, 6.4], "Rh from the precursor alone": [0, 0, 0, 0.013, 0.33, 1.6, 4.5], "at_175_°C_where_the_cycles_give_no_growth": {"left_on_each_nm2": {"RhCl3*": 3.3, "H*": 0.22}, "most_limiting_step": "HCHO* → HCO* + H*, in the dose and purge of HCHO. Its barrier on the bare face is 0.11 eV. Made ten times faster both ways, it raises the growth a few cycles later from 0.039 to 0.29, the most of 12 tried that pile up no residue. Over the last 20 of 200 more cycles the mean growth is 0.29 with that haste, and 0.039 without."}}, "optB88-vdW": {"outcomes": {"50 to 150 °C": "no growth of Rh", "175 to 275 °C": "self-limited growth", "300 to 525 °C": "unlimited growth", "550 to 650 °C": "unlimited growth, with solid C favoured"}, "°C": [100, 150, 200, 250, 300, 350, 400], "Rh in a cycle": [0, 0.021, 3.3, 3.6, 4.8, 10, 56], "Rh from the precursor alone": [0, 0, 0.0075, 0.18, 1.3, 8.2, 54], "at_150_°C_where_the_cycles_give_no_growth": {"left_on_each_nm2": {"RhCl3*": 3.3}, "most_limiting_step": "Cl* + H* → HCl*, in the dose and purge of HCHO. Its barrier on the bare face is 1.44 eV. Made ten times faster both ways, it raises the growth a few cycles later from 0.021 to 0.076, the most of 12 tried that pile up no residue. Over the last 20 of 200 more cycles the mean growth is 0.076 with that haste, and 0.021 without."}}, "RPBE": {"outcomes": {"50 to 100 °C": "no growth of Rh", "125 to 150 °C": "self-limited growth", "175 to 650 °C": "unlimited growth"}, "°C": [100, 150, 200, 250, 300, 350, 400], "Rh in a cycle": [0.028, 1.9, 2.5, 6.9, 42, 240, 950], "Rh from the precursor alone": [0.0055, 0.41, 2.0, 5.4, 40, 230, 960], "at_100_°C_where_the_cycles_give_no_growth": {"left_on_each_nm2": {"RhCl3*": 2.4, "Cl*": 1.2}, "most_limiting_step": "HCHO* → HCO* + H*, in the dose and purge of HCHO. Its barrier on the bare face is 0.14 eV. Made ten times faster both ways, it raises the growth a few cycles later from 0.028 to 0.14, the most of 11 tried that pile up no residue. Over the last 20 of 200 more cycles the mean growth is 0.14 with that haste, and 0.028 without."}}, "rev-vdW-DF2, if every adsorbate crowds every other": {"50 to 200 °C": "no growth of Rh", "225 to 275 °C": "self-limited growth", "300 to 525 °C": "unlimited growth", "550 to 650 °C": "unlimited growth, with solid C favoured"}, "rev-vdW-DF2, if a metal atom can join or leave the film with one halogen, as at a kink": {"50 to 150 °C": "no growth of Rh", "175 to 250 °C": "self-limited growth", "275 to 575 °C": "unlimited growth", "600 to 650 °C": "unlimited growth, with solid C favoured"}}, "one_simulated_cycle": {"about": "Cycle 20 of rev-vdW-DF2's simulation at 225 °C, on each nm². Only the largest amounts are given.", "doses": [{"dose": "RhCl3", "gases_given_off_less_taken_up": {"CO(g)": 7.9, "[RhCl3]2(g)": -1.7, "Cl2(g)": 0.15, "RhCl3(g)": 0.14}, "left_after_its_purge": {"RhCl3*": 3.1, "Cl*": 0.26}}, {"dose": "HCHO", "gases_given_off_less_taken_up": {"HCHO(g)": -43000, "H2(g)": 43000, "CO(g)": 43000, "HCl(g)": 9.6}, "left_after_its_purge": {"CO*": 7.9}}]}, "simulated_window_up_to_400_°C": {"rev-vdW-DF2": "175 to 275 °C", "r²SCAN+rVV10": "200 to 325 °C", "optB88-vdW": "175 to 275 °C", "RPBE": "125 to 150 °C", "agreement": "All have one, but no temperature is in all of them.", "rev-vdW-DF2, if every adsorbate crowds every other": "225 to 275 °C", "rev-vdW-DF2, if a metal atom can join or leave the film with one halogen, as at a kink": "175 to 250 °C", "solids_within_a_cycle": "At 225 °C rev-vdW-DF2 favours solid C after HCHO, by 0.07 eV an atom. The model keeps such atoms on top, for another dose to remove, so a real film may be less pure, or that solid."}}